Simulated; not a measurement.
{"formula": "HfIrZn", "space_group": "Cmcm", "property": "orbital make-up of the electronic states", "method": {"name": "r²SCAN, with Löwdin's projections of the states", "program": "our DFT code", "known_error": "In our tests on 61 crystals, our DFT code and VASP agreed within 0.05 eV on a centre and 1 point on a share nine times in ten, but another choice of orbitals often changes a share by 10 to 60% of itself, and typically moves a centre by 0.1 eV, or by 0.3 for an early metal's d and 0.7 for a metal's p."}, "notes": ["Our DFT code projects the states on free atoms' orbitals, made orthogonal by Löwdin's method, and our own script averages over energy, so counts and shares are approximate.", "A shell's centre is the mean energy of the middle 80% of its filled states, over all its element's atoms, and its marks are the means around their 10% and 90% points. Its count includes its share of the bonds, so a formally empty shell has one too.", "In our tests against measurement (in arXiv:1505.05245 and arXiv:2007.11150), r²SCAN put the d states of Zn and Cd 1.6 to 3.2 eV too high.", "Energies are from the Fermi level, and states are counted down to −12 eV, or −17 for Hf 5d and Zn 3d. A shell may have gaps between its marks, so its centre is a mean and needn't be a level. Weight in a distant band can pull a mark far out, and the centre too.", "Densities of states are of both spins, and are converged to about 5%, except beside narrow peaks and in dips. Those at the Fermi level are averaged over about 0.1 eV, so beside a steep edge they take in its tail.", "The rest of the states lies in shells that aren't named, such as most elements' outer s, or in no orbital, as between the atoms. Most metals' empty p shells aren't projected on, so their neighbours' counts and shares take in part of that weight.", "These states are calculated without spin–orbit coupling, which would split Hf 5d and Ir 5d."], "values": {"filled_shells": {"Hf 5d": {"electrons_per_atom": 3.1, "centre_eV": -2.74, "lower_mark_eV": -5.8, "upper_mark_eV": -0.5}, "Ir 5d": {"electrons_per_atom": 8.1, "centre_eV": -3.08, "lower_mark_eV": -4.9, "upper_mark_eV": -1.7}, "Zn 3d": {"electrons_per_atom": 9.9, "centre_eV": -7.58, "lower_mark_eV": -8.0, "upper_mark_eV": -6.9}}, "states_at_the_fermi_level_per_eV_per_atom": 0.34, "mean_states_per_eV_per_atom_in_ranges_from_the_fermi_level": {"−1.5 to 0 eV": 0.46, "−0.3 to 0 eV": 0.37, "0 to 0.3 eV": 0.34, "0 to 1.5 eV": 0.41}, "shares_at_the_fermi_level_percent": {"Hf 5d": 42, "Ir 5d": 18, "Zn 3d": 1, "the rest": 39}, "states_at_the_fermi_level_per_eV_per_atom_of_its_element": {"Hf 5d": 0.42, "Ir 5d": 0.18, "Zn 3d": 0.01}}, "structure": {"cell": {"a": 4.207, "b": 9.242, "c": 5.162}, "sites": [["Hf", "4c", 0, 0.2849, 0.25], ["Ir", "4c", 0, 0.6004, 0.25], ["Zn", "4a", 0, 0, 0]], "relaxed_in": "r²SCAN", "starting_structure": "a calculated one from the Open Quantum Materials Database"}, "ground_state": {"method": "r²SCAN", "program": "our DFT code", "energy_above_hull_meV_per_atom": 0, "magnetic_order": "none"}, "notes_on_the_results": {"notes": ["Within 1.5 eV of the Fermi level the density of states, per eV and atom and averaged over about 0.1 eV, is highest (0.65) at −1.15 eV. Within 1.5 eV of the Fermi level it is lowest (0.34) at the Fermi level."]}, "run_times": {"this_property": ["Our DFT code, r²SCAN single point with density of states (6 atoms, 567 k-points, 3,757-point k-mesh for the density of states): 20 s on 16 vCPUs (AMD EPYC)."]}}